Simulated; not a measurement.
{"formula": "ZrTe4", "space_group": "P4/mcc", "property": "optical response and colour of a metal", "method": {"name": "r²SCAN+rVV10", "program": "dft", "known_error": "In our tests on 21 metals, its reflectance near 633 nm missed the measured one by 4 percentage points in the median, but by 19 to 28 in copper, TiN and AuAl₂, and in an earlier test by 38 in VN."}, "notes": ["The spectrum is that of independent particles, without local fields or spin–orbit coupling. The free electrons' damping isn't calculated, but taken as 0.1 eV. The transitions between bands are smeared by 0.1 eV, and their lifetimes, which would smooth peaks and dips, are left out.", "A reflectance is a flat surface's at normal incidence, and the colour is that of its mirror reflection in daylight. They and ε are means over polarisations. The film is free-standing and has that mean ε, and the sunlight is AM1.5G. The sphere is far smaller than the wavelength, and a value for a range is a mean over photon energy. The dip is the lowest clear local minimum from 390 to 750 nm, and its place is only rough.", "The lowest plasmon is taken as the first energy at which ε₁ rises through zero with an ε₂ under 2, or under 5 if that zero is sharp. The strongest peak of energy loss can lie far higher. Over 8 eV ε₁ often grazes zero, so the plasmon can be many eV wide, and another zero could have counted. Its energy hasn't been tested against measurement."], "values": {"unscreened_plasma_energy_of_free_electrons_eV": 1.97, "least_unscreened_plasma_energy_over_polarisations_eV": 1.88, "polarisation_of_plasmon_and_onset": "along c", "lowest_plasmon_eV": 17.39, "interband_onset_eV": null, "reflectance_percent": {"450 nm": 44, "550 nm": 42, "633 nm": 38, "650 nm": 37}, "permittivity_at_633_nm": {"ε1": 12, "ε2": 12}, "dip_in_reflectance": {"wavelength_nm": 660, "reflectance_percent": 37}, "interband_ε2": {"0.5 eV": 8.2, "0.75 eV": 7.1, "1 eV": 9.1, "1.25 eV": 17, "1.5 eV": 14, "2 eV": 12, "3 eV": 14, "5 eV": 7.4}, "colour_CIELAB": {"L*": 71, "a*": -2, "b*": -3, "C*": 4}, "sunlight_absorbed_by_an_opaque_piece_percent": 58, "daylight_through_a_10_nm_film_percent": 28, "width_of_hyperbolic_range_eV": 0.0, "absorption_of_a_small_sphere_in_water_um2_per_um3": {"400 to 700 nm": 9.2, "700 to 1350 nm": 5.4}, "mean_interband_ε2_from_800_to_2500_nm": 11}, "structure": {"cell": {"a": 6.582, "c": 7.273}, "sites": [["Zr", "2a", 0, 0, 0.25], ["Te", "8m", 0.141, 0.3336, 0]], "relaxed_in": "r²SCAN+rVV10", "starting_structure": "a calculated one, made by putting other elements into a structure from the Materials Project or the Crystallography Open Database and relaxing it with the learned potential PET-OMat"}, "ground_state": {"method": "r²SCAN+rVV10", "program": "dft", "energy_above_hull_meV_per_atom": 19, "magnetic_order": "none"}, "notes_on_the_results": {"notes": ["The free electrons' plasma energy is 1.97 eV (1.9 across c and 2.1 along c). The plasmon is given for light polarised along c, where the crystal conducts best. That polarisation's ε₁ first rises through zero at 1.08 eV, but with an ε₂ of 5.4 that is too damped to count as a plasmon. The lowest zero that is sharp, or has little loss, is the plasmon at 17.39 eV.", "Up to 8 eV, the mean ε₂ of the transitions between bands has local peaks of 17 at 1.3 eV and 16 at 2.4 eV. For light polarised along c, the ε₂ of the transitions between bands is already over 1 at 0.3 eV, the lowest energy that is looked at, so no onset is given. A clear window, in which it stays under 1 just above the plasmon, is looked for only where the plasmon lies under 5 eV.", "At 633 nm, by axis, ε is 14 + 17i across c and 6.9 + 2.8i along c. Depending on the polarisation, it reflects 46% across c and 22% along c, a contrast of 23 points by the unrounded values.", "Between 0.5 and 5 eV, a small sphere of it in water absorbs with its most prominent peak at 1.04 eV, where its cross-section for each volume is 6.0 μm² per μm³ and ε is −0.70 + 5.8i for the polarisation that absorbs most. By 5 eV that cross-section has risen further, to 59. The sphere's plasmon needs ε₁ near −3.5 and a small ε₂.", "From 3.47 eV to 7.60 eV, ε₁ is negative for one polarisation and positive for another, and that is the widest of several such stretches. But to count as hyperbolic it has to be larger in size than ε₂ in both, and no such range is 0.05 eV wide. Within that stretch it comes nearest at 6.19 eV, where ε is −2.5 + 4.4i across c and 2.6 + 4.5i along c."]}, "run_times": {"this_property": ["r²SCAN+rVV10 single point with independent-particle optics (10 atoms, 192 k-points, 95 empty bands): 62 min on 4 vCPUs (Intel Xeon)."]}}